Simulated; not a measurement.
{"formula": "C4H14Cl2N2S2Te", "space_group": "P-1", "property": "electric field gradients and quadrupole couplings", "method": {"name": "r²SCAN+rVV10", "program": "dft", "known_error": "In our tests on 74 crystals, 83 quadrupole couplings of various elements lay typically 10% from the measured ones, and within 25% four times in five, though small ones can be far off."}, "notes": ["The gradients are for atoms at rest. Vzz is the tensor's principal value of largest size. A coupling is the size of eQVzz/h, for the isotope's tabulated quadrupole moment Q (Stone, IAEA, INDC(NDS)-0833, 2021). A site's number counts its element's sites in the structure's order.", "Spin–orbit coupling is left out, which can move the gradients at and beside Te. In our tests it moved some heavy elements' by next to nothing, and Bi's in Bi₂Se₃ by over half.", "Our tests had no ²H, and no ¹⁴N in a molecule. Where water or a CH₃, NH₃ or NH₄ group turns, a measured coupling is an average, and can be far smaller.", "The remaining notes are on the crystal's structure and ground state.", "In a crystal of molecules, the gap in r²SCAN+rVV10 was typically 35 to 45% narrower than by G₀W₀ in our tests."], "values": {"sites": {"C1": {"Vzz_1e21_V_per_m2": 3.75, "asymmetry": 0.31}, "C2": {"Vzz_1e21_V_per_m2": 3.89, "asymmetry": 0.36}, "C3": {"Vzz_1e21_V_per_m2": 2.39, "asymmetry": 0.61}, "C4": {"Vzz_1e21_V_per_m2": 2.56, "asymmetry": 0.44}, "H1": {"Vzz_1e21_V_per_m2": 2.62, "asymmetry": 0.0, "isotope": "2H", "quadrupole_coupling_size_MHz": 0.181, "highest_NQR_line_MHz": 0.136}, "H2": {"Vzz_1e21_V_per_m2": 2.73, "asymmetry": 0.04, "isotope": "2H", "quadrupole_coupling_size_MHz": 0.189, "highest_NQR_line_MHz": 0.144}, "H3": {"Vzz_1e21_V_per_m2": 2.6, "asymmetry": 0.08, "isotope": "2H", "quadrupole_coupling_size_MHz": 0.18, "highest_NQR_line_MHz": 0.138}, "H4": {"Vzz_1e21_V_per_m2": 2.61, "asymmetry": 0.06, "isotope": "2H", "quadrupole_coupling_size_MHz": 0.18, "highest_NQR_line_MHz": 0.138}, "H5": {"Vzz_1e21_V_per_m2": 2.58, "asymmetry": 0.08, "isotope": "2H", "quadrupole_coupling_size_MHz": 0.178, "highest_NQR_line_MHz": 0.137}, "H6": {"Vzz_1e21_V_per_m2": 2.6, "asymmetry": 0.07, "isotope": "2H", "quadrupole_coupling_size_MHz": 0.18, "highest_NQR_line_MHz": 0.138}, "H7": {"Vzz_1e21_V_per_m2": 2.52, "asymmetry": 0.02, "isotope": "2H", "quadrupole_coupling_size_MHz": 0.174, "highest_NQR_line_MHz": 0.132}, "H8": {"Vzz_1e21_V_per_m2": 2.76, "asymmetry": 0.01, "isotope": "2H", "quadrupole_coupling_size_MHz": 0.191, "highest_NQR_line_MHz": 0.144}, "H9": {"Vzz_1e21_V_per_m2": 2.65, "asymmetry": 0.04, "isotope": "2H", "quadrupole_coupling_size_MHz": 0.183, "highest_NQR_line_MHz": 0.139}, "H10": {"Vzz_1e21_V_per_m2": 2.69, "asymmetry": 0.03, "isotope": "2H", "quadrupole_coupling_size_MHz": 0.186, "highest_NQR_line_MHz": 0.141}, "H11": {"Vzz_1e21_V_per_m2": 2.67, "asymmetry": 0.03, "isotope": "2H", "quadrupole_coupling_size_MHz": 0.185, "highest_NQR_line_MHz": 0.14}, "H12": {"Vzz_1e21_V_per_m2": 2.85, "asymmetry": 0.03, "isotope": "2H", "quadrupole_coupling_size_MHz": 0.197, "highest_NQR_line_MHz": 0.149}, "H13": {"Vzz_1e21_V_per_m2": 2.6, "asymmetry": 0.03, "isotope": "2H", "quadrupole_coupling_size_MHz": 0.18, "highest_NQR_line_MHz": 0.136}, "H14": {"Vzz_1e21_V_per_m2": 2.69, "asymmetry": 0.04, "isotope": "2H", "quadrupole_coupling_size_MHz": 0.186, "highest_NQR_line_MHz": 0.141}, "N1": {"Vzz_1e21_V_per_m2": 2.15, "asymmetry": 0.23, "isotope": "14N", "quadrupole_coupling_size_MHz": 1.06, "highest_NQR_line_MHz": 0.859}, "N2": {"Vzz_1e21_V_per_m2": 1.9, "asymmetry": 0.25, "isotope": "14N", "quadrupole_coupling_size_MHz": 0.938, "highest_NQR_line_MHz": 0.762}, "Te": {"Vzz_1e21_V_per_m2": -112, "asymmetry": 0.29}, "S1": {"Vzz_1e21_V_per_m2": -21.9, "asymmetry": 0.59, "isotope": "33S", "quadrupole_coupling_size_MHz": 36.8, "highest_NQR_line_MHz": 19.5}, "S2": {"Vzz_1e21_V_per_m2": -22.2, "asymmetry": 0.68, "isotope": "33S", "quadrupole_coupling_size_MHz": 37.3, "highest_NQR_line_MHz": 20.0}, "Cl1": {"Vzz_1e21_V_per_m2": -3.7, "asymmetry": 0.67, "Vzz_axis": "at 86° to the line to its nearest atom, an H", "isotope": "35Cl", "quadrupole_coupling_size_MHz": 7.3, "highest_NQR_line_MHz": 3.91}, "Cl2": {"Vzz_1e21_V_per_m2": -3.04, "asymmetry": 0.74, "Vzz_axis": "at 86° to the line to its nearest atom, an H", "isotope": "35Cl", "quadrupole_coupling_size_MHz": 6.01, "highest_NQR_line_MHz": 3.27}}}, "structure": {"cell": {"a": 4.743, "b": 11.084, "c": 12.597, "alpha": 114.63, "beta": 96.49, "gamma": 91.78}, "sites": [["C", "2i", 0.055, 0.0335, 0.3174], ["C", "2i", 0.0555, 0.5265, 0.2621], ["C", "2i", 0.139, 0.033, 0.7992], ["C", "2i", 0.1496, 0.5229, 0.1504], ["H", "2i", 0.02, 0.1347, 0.4942], ["H", "2i", 0.0409, 0.4951, 0.9131], ["H", "2i", 0.0795, 0.3915, 0.7034], ["H", "2i", 0.0651, 0.566, 0.7537], ["H", "2i", 0.1829, 0.9619, 0.335], ["H", "2i", 0.1964, 0.1146, 0.3197], ["H", "2i", 0.2276, 0.8318, 0.5947], ["H", "2i", 0.2571, 0.979, 0.5821], ["H", "2i", 0.2608, 0.6179, 0.1657], ["H", "2i", 0.2631, 0.9603, 0.8167], ["H", "2i", 0.2817, 0.1124, 0.7996], ["H", "2i", 0.2348, 0.5663, 0.4359], ["H", "2i", 0.4277, 0.6332, 0.3696], ["H", "2i", 0.4209, 0.4684, 0.3358], ["N", "2i", 0.1175, 0.907, 0.5846], ["N", "2i", 0.2988, 0.549, 0.3555], ["Te", "2i", 0.2511, 0.1953, 0.0905], ["S", "2i", 0.089, 0.8954, 0.0863], ["S", "2i", 0.4021, 0.4006, 0.0836], ["Cl", "2i", 0.3199, 0.6736, 0.6356], ["Cl", "2i", 0.4109, 0.1795, 0.6108]], "relaxed_in": "r²SCAN+rVV10", "starting_structure": "a measured one from the Crystallography Open Database"}, "ground_state": {"method": "r²SCAN+rVV10", "program": "dft", "energy_above_hull_meV_per_atom": 85, "magnetic_order": "none"}, "notes_on_the_results": {"notes": ["By Löwdin's projections, Cl1's p orbital along the axis of Vzz holds 1.95 electrons, and the two across it 1.87 each on average; Cl2's p orbital along the axis of Vzz holds 1.95 electrons, and the two across it 1.87 each on average. These counts move charge from anions to cations, so they compare only between sites with like neighbours, and to about 0.03 electron. In our tests an imbalance of under 0.2 electron followed the gradient poorly."]}, "run_times": {"this_property": ["r²SCAN+rVV10 single point with electric field gradients (50 atoms, 72 k-points): 21 s on 16 vCPUs (AMD EPYC).", "r²SCAN+rVV10 single point (50 atoms, 72 k-points): 43 s on 16 vCPUs (Intel Xeon).", "Together these used 17 vCPU-minutes."]}}